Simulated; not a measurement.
{"series": "Exchange of hydroxide, oxide or water for Cl⁻, and a proton, to give M(IV) with 4 × chloride, at a net charge of 0", "what_changes": "the element M", "about": "These values are gathered from the members' own records, and the series may have further members that aren't given here. A pair of members is compared in the methods that have both. The methods disagree on it if two put it in opposite orders, each by more than any stated margin, and it's otherwise too close to tell if one is within that margin. Signs are counted likewise. A percentage is null where the mean size is within the margin. Agreement between methods doesn't show that they're right.", "quantities": [{"quantity": "log₁₀ K of exchange, with 12 outer waters", "methods_and_checks": ["Single points in def2-TZVPD and SMD water, with any CCSD(T) in a local approximation (DLPNO) and near its basis limit, on B3LYP-D4's structures and vibrations of the lowest forms that a learned potential proposed, at 25 °C. Any CCSD(T) has ωB97M-V's outer waters. All methods share their arrangements, which scatter by about 6 kJ/mol a solute, so small differences between members may be chance. We found too few measured constants of this sort to check it. As a rough guide, this is the check of our binding constants. Against 553 binding constants that were measured, or follow from measured constants, ωB97M-V's values with 12 outer waters were 2.5 powers of ten off on average (50% of their mean size), with a mean error of +1.8.", {"for": ["Ti"], "about": "The local approximation can err more for a metal's oxo ions than for other species. On seven such reactions it was within 0.04 eV of canonical CCSD(T) for four, and off by 1.0, 2.2 and 2.3 powers of ten for the rest, the last being for HMnO₄'s pKa with no outer waters, which it puts at −2.0 against the canonical −4.3 (about 50% off)."}], "members": [{"member": "Ti", "note": "[TiCl₃(OH)(H₂O)₂] + Cl⁻ + H⁺ ⇌ [TiCl₄(H₂O)₂] + H₂O.", "ωB97M-V": -8.7, "PBE0-D3(BJ)": -7.4, "r²SCAN-D4": -7.9, "CCSD(T)": -5.0}, {"member": "Ge", "note": "[GeCl₃(OH)] + Cl⁻ + H⁺ ⇌ [GeCl₄(H₂O)]. Its record lists a doubt.", "ωB97M-V": -5.7, "PBE0-D3(BJ)": -6.8, "r²SCAN-D4": -6.7}, {"member": "Zr", "note": "[ZrCl₃(OH)(H₂O)₂] + Cl⁻ + H⁺ ⇌ [ZrCl₄(H₂O)₂] + H₂O.", "ωB97M-V": -5.4, "PBE0-D3(BJ)": -5.4, "r²SCAN-D4": -6.6, "CCSD(T)": -3.0}, {"member": "Mo", "note": "[MoCl₃(OH)(H₂O)₂] + Cl⁻ + H⁺ ⇌ [MoCl₄(H₂O)₂] + H₂O.", "ωB97M-V": -5.4, "PBE0-D3(BJ)": -5.0, "r²SCAN-D4": -5.9}, {"member": "Sn", "note": "[SnCl₃(OH)(H₂O)₂] + Cl⁻ + H⁺ ⇌ [SnCl₄(H₂O)₂] + H₂O.", "ωB97M-V": 0.6, "PBE0-D3(BJ)": 0.1, "r²SCAN-D4": -1.2, "CCSD(T)": 1.9}, {"member": "Te", "note": "[TeCl₃(OH)(H₂O)] + Cl⁻ + H⁺ ⇌ [TeCl₄(H₂O)₂].", "ωB97M-V": -10.4, "PBE0-D3(BJ)": -8.7, "r²SCAN-D4": -9.5, "CCSD(T)": -8.7}, {"member": "Hf", "note": "[HfCl₃(OH)(H₂O)₂] + Cl⁻ + H⁺ ⇌ [HfCl₄(H₂O)₂] + H₂O.", "ωB97M-V": -2.0, "PBE0-D3(BJ)": -2.4, "r²SCAN-D4": -3.7, "CCSD(T)": -0.6}, {"member": "Pt", "note": "[PtCl₃(OH)(H₂O)₂] + Cl⁻ + H⁺ ⇌ [PtCl₄(H₂O)₂] + H₂O.", "ωB97M-V": 3.8, "PBE0-D3(BJ)": 2.9, "r²SCAN-D4": 1.6, "CCSD(T)": 6.0}], "agreement": {"margin": 0.5, "all methods": {"on_each_member's_sign": {"agree": 7, "disagree": 1}, "on_each_pair's_order": {"agree": 25, "disagree": 0, "too_close_to_tell": 3}}, "PBE0-D3(BJ) against ωB97M-V": {"on_each_member's_sign": {"agree": 7, "disagree": 0, "too_close_to_tell": 1}, "on_each_pair's_order": {"agree": 25, "disagree": 0, "too_close_to_tell": 3}, "mean_difference": 0.0625, "mean_absolute_difference_as_percent_of_the_mean_size": 15.0, "mean_absolute_difference_in_changes_between_members_as_percent_of_their_mean_size": 21.5}, "r²SCAN-D4 against ωB97M-V": {"on_each_member's_sign": {"agree": 7, "disagree": 1}, "on_each_pair's_order": {"agree": 25, "disagree": 0, "too_close_to_tell": 3}, "mean_difference": -0.837, "mean_absolute_difference_as_percent_of_the_mean_size": 24.0, "mean_absolute_difference_in_changes_between_members_as_percent_of_their_mean_size": 24.5}, "CCSD(T) against ωB97M-V": {"on_each_member's_sign": {"agree": 6, "disagree": 0}, "on_each_pair's_order": {"agree": 15, "disagree": 0}, "mean_difference": 2.12, "mean_absolute_difference_as_percent_of_the_mean_size": 41.1, "mean_absolute_difference_in_changes_between_members_as_percent_of_their_mean_size": 15.2}}}, {"quantity": "log₁₀ K of exchange, with no outer waters", "methods_and_checks": ["Single points in def2-TZVPD and SMD water, with any CCSD(T) in a local approximation (DLPNO) and near its basis limit, on B3LYP-D4's structures and vibrations of the lowest forms that a learned potential proposed, at 25 °C. Each species' form was chosen by ωB97M-V, allowing for outer waters, and so needn't be its lowest without them, or in another method. We found too few measured constants of this sort to check it. As a rough guide, this is the check of our binding constants. Against 553 binding constants that were measured, or follow from measured constants, ωB97M-V's values with no outer waters were 9.3 powers of ten off on average (185% of their mean size), with a mean error of +9.3.", {"for": ["Ti"], "about": "The local approximation can err more for a metal's oxo ions than for other species. On seven such reactions it was within 0.04 eV of canonical CCSD(T) for four, and off by 1.0, 2.2 and 2.3 powers of ten for the rest, the last being for HMnO₄'s pKa with no outer waters, which it puts at −2.0 against the canonical −4.3 (about 50% off)."}], "members": [{"member": "Ti", "note": "[TiCl₃(OH)(H₂O)₂] + Cl⁻ + H⁺ ⇌ [TiCl₄(H₂O)₂] + H₂O.", "ωB97M-V": -1.6, "PBE0-D3(BJ)": 2.8, "r²SCAN-D4": 1.7, "LC-ωPBE-D3(BJ)": 1.0, "CCSD(T)": 3.7}, {"member": "Ge", "note": "[GeCl₃(OH)] + Cl⁻ + H⁺ ⇌ [GeCl₄] + H₂O. Its record lists a doubt.", "ωB97M-V": 0.0, "PBE0-D3(BJ)": 3.5, "r²SCAN-D4": 1.8, "LC-ωPBE-D3(BJ)": 3.3, "CCSD(T)": 3.1}, {"member": "Zr", "note": "[ZrCl₃(OH)(H₂O)₂] + Cl⁻ + H⁺ ⇌ [ZrCl₄(H₂O)₂] + H₂O.", "ωB97M-V": 0.9, "PBE0-D3(BJ)": 4.9, "r²SCAN-D4": 3.6, "LC-ωPBE-D3(BJ)": 4.1, "CCSD(T)": 5.0}, {"member": "Mo", "note": "[MoCl₃(OH)(H₂O)₂] + Cl⁻ + H⁺ ⇌ [MoCl₄(H₂O)₂] + H₂O.", "ωB97M-V": -0.9, "PBE0-D3(BJ)": 3.5, "r²SCAN-D4": 2.0, "LC-ωPBE-D3(BJ)": 1.9}, {"member": "Sn", "note": "[SnCl₃(OH)(H₂O)₂] + Cl⁻ + H⁺ ⇌ [SnCl₄(H₂O)₂] + H₂O.", "ωB97M-V": 4.9, "PBE0-D3(BJ)": 8.5, "r²SCAN-D4": 6.7, "LC-ωPBE-D3(BJ)": 8.2, "CCSD(T)": 7.9}, {"member": "Te", "note": "[TeCl₃(OH)(H₂O)] + Cl⁻ + H⁺ ⇌ [TeCl₄(H₂O)₂].", "ωB97M-V": -3.6, "PBE0-D3(BJ)": 1.7, "r²SCAN-D4": 0.9, "LC-ωPBE-D3(BJ)": -1.3, "CCSD(T)": -0.2}, {"member": "Hf", "note": "[HfCl₃(OH)(H₂O)₂] + Cl⁻ + H⁺ ⇌ [HfCl₄(H₂O)₂] + H₂O.", "ωB97M-V": 2.3, "PBE0-D3(BJ)": 6.0, "r²SCAN-D4": 4.6, "LC-ωPBE-D3(BJ)": 5.7, "CCSD(T)": 5.3}, {"member": "Pt", "note": "[PtCl₃(OH)(H₂O)₂] + Cl⁻ + H⁺ ⇌ [PtCl₄(H₂O)₂] + H₂O.", "ωB97M-V": 9.3, "PBE0-D3(BJ)": 12.5, "r²SCAN-D4": 10.6, "LC-ωPBE-D3(BJ)": 12.4, "CCSD(T)": 13.2}], "agreement": {"margin": 0.5, "all methods": {"on_each_member's_sign": {"agree": 4, "disagree": 3, "too_close_to_tell": 1}, "on_each_pair's_order": {"agree": 24, "disagree": 1, "too_close_to_tell": 3}}, "PBE0-D3(BJ) against ωB97M-V": {"on_each_member's_sign": {"agree": 4, "disagree": 3, "too_close_to_tell": 1}, "on_each_pair's_order": {"agree": 27, "disagree": 0, "too_close_to_tell": 1}, "mean_difference": 4.01, "mean_absolute_difference_as_percent_of_the_mean_size": 136.6, "mean_absolute_difference_in_changes_between_members_as_percent_of_their_mean_size": 16.4}, "r²SCAN-D4 against ωB97M-V": {"on_each_member's_sign": {"agree": 4, "disagree": 3, "too_close_to_tell": 1}, "on_each_pair's_order": {"agree": 25, "disagree": 0, "too_close_to_tell": 3}, "mean_difference": 2.57, "mean_absolute_difference_as_percent_of_the_mean_size": 87.7, "mean_absolute_difference_in_changes_between_members_as_percent_of_their_mean_size": 25.2}, "LC-ωPBE-D3(BJ) against ωB97M-V": {"on_each_member's_sign": {"agree": 5, "disagree": 2, "too_close_to_tell": 1}, "on_each_pair's_order": {"agree": 28, "disagree": 0}, "mean_difference": 3.0, "mean_absolute_difference_as_percent_of_the_mean_size": 102.1, "mean_absolute_difference_in_changes_between_members_as_percent_of_their_mean_size": 9.6}, "CCSD(T) against ωB97M-V": {"on_each_member's_sign": {"agree": 4, "disagree": 1, "too_close_to_tell": 2}, "on_each_pair's_order": {"agree": 19, "disagree": 1, "too_close_to_tell": 1}, "mean_difference": 3.69, "mean_absolute_difference_as_percent_of_the_mean_size": 114.2, "mean_absolute_difference_in_changes_between_members_as_percent_of_their_mean_size": 18.3}}}, {"quantity": "the product's shortest bond from the centre to that ligand, in Å", "methods_and_checks": ["B3LYP-D4 in C-PCM water, with no outer waters. Each species' form was chosen by ωB97M-V, allowing for outer waters, and so needn't be its lowest without them, or in another method."], "members": [{"member": "Ti", "note": "In [TiCl₄(H₂O)₂].", "B3LYP-D4": 2.249}, {"member": "Ge", "note": "In [GeCl₄].", "B3LYP-D4": 2.143}, {"member": "Zr", "note": "In [ZrCl₄(H₂O)₂].", "B3LYP-D4": 2.406}, {"member": "Mo", "note": "In [MoCl₄(H₂O)₂].", "B3LYP-D4": 2.324}, {"member": "Sn", "note": "In [SnCl₄(H₂O)₂].", "B3LYP-D4": 2.405}, {"member": "Te", "note": "In [TeCl₄(H₂O)₂].", "B3LYP-D4": 2.417}, {"member": "Hf", "note": "In [HfCl₄(H₂O)₂].", "B3LYP-D4": 2.414}, {"member": "Pt", "note": "In [PtCl₄(H₂O)₂].", "B3LYP-D4": 2.296}]}]}